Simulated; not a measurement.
{"formula": "NdGaO3", "space_group": "Pnma", "property": "the elastic constants, and the bulk, shear and Young's moduli, in a hybrid", "method": {"name": "small strains in a hybrid, starting from the crystal as relaxed in HSEsol", "program": "dft", "run_in": "HSEsol", "as_run": ["The DFT code strained the relaxed crystal in HSEsol. Its stresses are corrected for a coarse k-mesh by runs of r²SCAN."], "in_general": "The crystal is strained slightly along each independent direction, in the hybrid that relaxed it and its own magnetic order. Each cell's atoms are relaxed on a coarse k-mesh, and r²SCAN's change of stress on a fine one corrects for that, except in a magnetic or correlated insulator, or where a strain nearly closes r²SCAN's gap. The moduli are Hill's means at 0 K. The DFT code relaxes the crystal and each strained cell's atoms, and gives the stresses. Our own scripts combine them and fit the constants.", "caveats": ["Our PAW files hold the 4f electrons of Nd in the core, as those of a trivalent ion, so its 4f moments and levels are left out unless a method treats that shell by name."]}, "notes": ["The DFT code strained the relaxed crystal in HSEsol. Its stresses are corrected for a coarse k-mesh by runs of r²SCAN."], "structure": {"cell": {"a": 5.477, "b": 7.643, "c": 5.379}, "sites": [["Nd", "4c", 0.0466, 0.25, 0.4888], ["Ga", "4a", 0, 0, 0], ["O", "4c", 0.4817, 0.25, 0.5804], ["O", "8d", 0.2108, 0.5431, 0.7114]], "relaxed_in": "HSEsol", "starting_structure": "a measured one from the Crystallography Open Database"}, "values": {"bulk_modulus_in_GPa": 199, "shear_modulus_in_GPa": 94, "Young's_modulus_in_GPa": 244}, "notes_on_the_results": {"notes": ["Elastic constants in GPa (atoms relaxed under strains of about 1%, x along a and y in the plane of a and b): C₁₁ = 264, C₁₂ = 137, C₁₃ = 146, C₂₂ = 320, C₂₃ = 160, C₃₃ = 342, C₄₄ = 111, C₅₅ = 84.3, C₆₆ = 125.", "A polycrystal, by Hill's mean: bulk modulus 199 GPa, shear modulus 94.3 GPa, Young's modulus 244 GPa, Poisson's ratio 0.30.", "Held at HSEsol's lattice and not its own, and with its atoms relaxed, r²SCAN gives a bulk modulus of 211 GPa and a shear modulus of 95.7 GPa."]}, "run_times": {"this_calculation": ["r²SCAN relaxation in a fixed cell for the elastic constants, 7 runs (20 atoms, 90 k-points): from 12 s to 22 s (both of those: 4 steps) on 16 vCPUs, summing to 1.9 min.", "HSEsol relaxation in a fixed cell for the elastic constants, 6 runs (20 atoms, 18 k-points): from 2.7 min (4 steps) to 6.0 min (6 steps) on 16 vCPUs, summing to 25 min.", "r²SCAN single point for the elastic constants, 12 runs (20 atoms): from 9 s (18 k-points) to 29 s (90 k-points) on 4 vCPUs, summing to 3.6 min.", "Together these used 7.3 vCPU-hours."]}}